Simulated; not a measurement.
{"formula": "Ho2Si4CN6", "space_group": "P2_1/c", "property": "orbital make-up of the electronic states", "method": {"name": "r²SCAN, with Löwdin's projections of the states", "program": "our DFT code", "known_error": "In our tests on 61 crystals, our DFT code and VASP agreed within 0.05 eV on a centre and 1 point on a share nine times in ten, but another choice of orbitals often changes a share by 10 to 60% of itself, and typically moves a centre by 0.1 eV, or by 0.3 for an early metal's d and 0.7 for a metal's p."}, "notes": ["Our DFT code projects the states on free atoms' orbitals, made orthogonal by Löwdin's method, and our own script averages over energy, so counts and shares are approximate.", "A shell's centre is the mean energy of the middle 80% of its filled states, over all its element's atoms, and its marks are the means around their 10% and 90% points. Its count includes its share of the bonds, so a formally empty shell has one too.", "What a shell has below the lowest energy that is counted, as in the 2s bands of N, O and F, is left out, so its count can be short.", "Energies are from the valence-band top, and states are counted down to −12 eV. A shell may have gaps between its marks, so its centre is a mean and needn't be a level. Weight in a distant band can pull a mark far out, and the centre too.", "The shares of the highest filled and the lowest empty state are means over any states that are degenerate with them. Those within 0.3 eV can differ, since a flatter band nearby can outweigh that state.", "The rest of the states lies in shells that aren't named, such as most elements' outer s, or in no orbital, as between the atoms. Most metals' empty p shells aren't projected on, so their neighbours' counts and shares take in part of that weight.", "The d shell of Ho is wide enough to take in part of the neighbours' states, so its weight in the filled states can be too high.", "The remaining notes are on the crystal's structure and ground state.", "Ho is calculated as trivalent, with its 4f electrons held in the core, so their moment and levels are left out. Its PAW file is pslibrary's, regenerated with an added f projector that was set by agreement with VASP.", "The gap in r²SCAN is usually too narrow, but the 4f levels that are left out, above all Pr's and Tb's, can really lie inside a wide gap, and make the real one narrower still."], "structure": {"cell": {"a": 5.901, "b": 9.9, "c": 11.839, "beta": 119.6}, "sites": [["Ho", "4e", 0.1552, 0.0877, 0.4175], ["Ho", "4e", 0.1707, 0.0669, 0.9057], ["Si", "4e", 0.1786, 0.2269, 0.6589], ["Si", "4e", 0.2974, 0.7046, 0.8234], ["Si", "4e", 0.3354, 0.7124, 0.5792], ["Si", "4e", 0.4957, 0.521, 0.2502], ["C", "4e", 0.475, 0.7089, 0.247], ["N", "4e", 0.0056, 0.2099, 0.0014], ["N", "4e", 0.021, 0.2388, 0.2466], ["N", "4e", 0.2023, 0.0532, 0.6362], ["N", "4e", 0.2561, 0.5348, 0.7769], ["N", "4e", 0.4409, 0.5445, 0.6009], ["N", "4e", 0.4598, 0.7126, 0.9902]], "relaxed_in": "r²SCAN", "starting_structure": "a calculated one from the Materials Project"}, "values": {"filled_shells": {"Ho 5d": {"electrons_per_atom": 1.3, "centre_eV": -2.67, "lower_mark_eV": -5.7, "upper_mark_eV": -0.7}, "Si 3p": {"electrons_per_atom": 1.3, "centre_eV": -4.45, "lower_mark_eV": -8.9, "upper_mark_eV": -1.9}, "C 2p": {"electrons_per_atom": 3.9, "centre_eV": -2.95, "lower_mark_eV": -6.9, "upper_mark_eV": -0.7}, "N 2p": {"electrons_per_atom": 4.4, "centre_eV": -2.72, "lower_mark_eV": -6.1, "upper_mark_eV": -0.6}}, "shares_within_0.3_eV_of_the_valence_band_top_percent": {"N 2p": 82, "C 2p": 7, "Ho 5d": 5, "Si 3p": 1, "the rest": 4}, "shares_within_0.3_eV_of_the_conduction_band_bottom_percent": {"Ho 5d": 67, "Si 3p": 12, "N 2p": 8, "the rest": 12}, "shares_of_the_highest_filled_state_percent": {"N 2p": 85, "C 2p": 6, "Ho 5d": 4, "Si 3p": 1, "the rest": 4}, "shares_of_the_lowest_empty_state_percent": {"Ho 5d": 65, "Si 3p": 15, "N 2p": 10, "the rest": 10}}, "ground_state": {"method": "r²SCAN", "program": "our DFT code", "energy_above_hull_meV_per_atom": 0, "magnetic_order_without_4f_moments": "none"}, "run_times": {"this_property": ["Our DFT code, r²SCAN single point with density of states (52 atoms, 45 k-points, 360-point k-mesh for the density of states): 5.2 min on 16 vCPUs (AMD EPYC)."]}}